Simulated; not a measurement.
{"formula": "CsSmZnTe3", "space_group": "Cmcm", "property": "band gap under pressure", "method": {"name": "r²SCAN+rVV10, from cells of slightly less and more volume with the shape and atoms relaxed, at 0 K", "program": "our DFT code", "known_error": "In our tests of r²SCAN on nine mostly stiff crystals without moments, the gap's dE/d ln V was on average 1.0 eV from the measured one and its dE/dP 7 meV per GPa, though a soft crystal's error per GPa can be many times that; none of those tests used our PAW files with 4f in the core."}, "notes": ["With 4f held in the core, the band edges are those of the other electrons, and the real crystal may have a 4f level between them.", "The slopes leave out spin–orbit coupling, which can change them.", "The remaining notes are on the crystal's structure and ground state.", "Sm is calculated as trivalent, with its 4f electrons held in the core, so their moment and levels are left out. Its PAW file is pslibrary's, regenerated with an added f projector that was set by agreement with VASP.", "Sm's empty 4f level may really lie below the conduction band, and narrow the gap.", "The gap in r²SCAN+rVV10 is typically 20 to 30% too narrow, by our tests.", "With spin–orbit coupling a gap in r²SCAN+rVV10 is usually too narrow, so it needn't be nearer the real one than the gap without.", "The ground state's values with spin–orbit coupling are our DFT code's without it, plus the changes that VASP finds in r²SCAN, since our DFT code can't add it with our PAW files that hold 4f electrons in the core."], "caution": "The crystal's structure or ground state is in some doubt; see the notes after the results.", "structure": {"cell": {"a": 4.433, "b": 16.716, "c": 11.788}, "sites": [["Cs", "4c", 0, 0.2567, 0.25], ["Sm", "4a", 0, 0, 0], ["Zn", "4c", 0, 0.5404, 0.25], ["Te", "4c", 0, 0.9417, 0.25], ["Te", "8f", 0, 0.3749, 0.5609]], "relaxed_in": "r²SCAN+rVV10", "starting_structure": "a measured one from the Crystallography Open Database"}, "values": {"gap_slope_with_pressure_meV_per_GPa": -108, "gap_slope_with_log_volume_eV": 2.26, "least_direct_gap_slope_with_log_volume_eV": 1.11, "hydrostatic_bulk_modulus_GPa": 20.8}, "ground_state": {"method": "r²SCAN+rVV10", "program": "our DFT code", "energy_above_hull_meV_per_atom": 0, "band_gap_eV": 1.64, "band_gap_with_spin_orbit_eV": 1.42, "magnetic_order_without_4f_moments": "none"}, "notes_on_the_results": {"notes": ["With 2% less and more volume (steps of 0.02 in ln V), and the shape and atoms relaxed, the pressure changes by +0.44 and −0.39 GPa, which is a bulk modulus of 20.8 GPa. Each 1% of volume changes a by 0.21%, b by 0.59% and c by 0.19%.", "The r²SCAN+rVV10 gap changes by −47 meV when squeezed and by +43 meV when stretched, so dE/d ln V is 2.26 eV and dE/dP is −108.5 meV per GPa.", "The least direct gap changes by −23 meV when squeezed and by +21 meV when stretched, so its dE/d ln V is 1.11 eV and its dE/dP is −53.5 meV per GPa.", "The remaining notes are on the crystal's structure and ground state.", "The ground state's band edges weren't searched for again with spin–orbit coupling, so its gap with that may be too wide."]}, "run_times": {"this_property": ["Our DFT code, r²SCAN+rVV10 relaxation in a fixed cell, 6 runs (12 atoms, 120 k-points): from 14 s (1 step) to 68 s (3 steps) on 16 vCPUs, summing to 3.0 min.", "Our DFT code, r²SCAN+rVV10 single point with band energies, 3 runs (12 atoms, 24 k-points, bands at 54 k-points): 11 to 13 s each on 16 vCPUs (AMD EPYC), summing to 37 s.", "Together these used 58 vCPU-minutes."]}}